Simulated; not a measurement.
{"formula": "C18H32CdN6O8", "space_group": "C2", "property": "doping limits", "method": {"name": "r²SCAN+rVV10 supercells of the charged native defects, at one k-point, corrected for their size, and set against HSE06's band edges", "program": "VASP 6.6.1, with our DFT code for the band edges and the permittivity, and pydefect 0.10.1 for the correction", "known_error": "Where two crystals' limits differed by 0.75 eV or more, the one with the lower value had reached the higher measured carrier density in 26 of 26 p-type pairs, mostly against three oxides, and 36 of 47 n-type ones, and in wide gaps the limits can be too hopeful by 0.7 eV or more."}, "notes": ["A limit is the Fermi level at which the first of these native defects costs nothing, and says nothing of whether a dopant dissolves or is shallow.", "The remaining notes are on the crystal's structure and ground state.", "The gap in r²SCAN+rVV10 is typically 20 to 30% too narrow, by our tests."], "caution": "Some of these results are doubtful; see the notes after them.", "structure": {"cell": {"a": 25.665, "b": 5.437, "c": 8.975, "beta": 107.25}, "sites": [["N", "4c", 0.045, 0, 0.9346], ["N", "4c", 0.1371, 0.5569, 0.5467], ["N", "4c", 0.154, 0.3014, 0.8255], ["H", "4c", 0.012, 0.1436, 0.6432], ["H", "4c", 0.0151, 0.8777, 0.8812], ["H", "4c", 0.0304, 0.8294, 0.6422], ["H", "4c", 0.0703, 0.0578, 0.5866], ["H", "4c", 0.0651, 0.9175, 0.0374], ["H", "4c", 0.0997, 0.854, 0.4088], ["H", "4c", 0.1123, 0.8956, 0.8612], ["H", "4c", 0.1278, 0.3761, 0.5488], ["H", "4c", 0.1485, 0.8117, 0.2111], ["H", "4c", 0.1674, 0.145, 0.7849], ["H", "4c", 0.1758, 0.6468, 0.9156], ["H", "4c", 0.1829, 0.5463, 0.307], ["H", "4c", 0.1952, 0.8384, 0.4007], ["H", "4c", 0.2334, 0.1347, 0.1544], ["H", "4c", 0.239, 0.9252, 0.0092], ["H", "4c", 0.2519, 0.3212, 0.7971], ["Cd", "2a", 0, 0.3339, 0], ["C", "4c", 0.0464, 0.0164, 0.6657], ["C", "4c", 0.0748, 0.5134, 0.2862], ["C", "4c", 0.0804, 0.0358, 0.8362], ["C", "4c", 0.1071, 0.2887, 0.8637], ["C", "4c", 0.1179, 0.6769, 0.3955], ["C", "4c", 0.1643, 0.7208, 0.3239], ["C", "4c", 0.1661, 0.6733, 0.6749], ["C", "4c", 0.1838, 0.5267, 0.8273], ["C", "4c", 0.2448, 0.4735, 0.8679], ["O", "4c", 0.0428, 0.6245, 0.1697], ["O", "4c", 0.0747, 0.2885, 0.3106], ["O", "4c", 0.0864, 0.4652, 0.9113], ["O", "4c", 0.1802, 0.8916, 0.6753]], "relaxed_in": "r²SCAN+rVV10", "starting_structure": "a measured one from the Crystallography Open Database"}, "values": {"host_band_gap_eV": 6.28, "p_type_limit_above_valence_band_eV": null, "n_type_limit_below_conduction_band_eV": null, "growth_for_these_limits": "the one that needs the least gas"}, "ground_state": {"method": "r²SCAN+rVV10", "program": "our DFT code", "energy_above_hull_meV_per_atom": 110, "magnetic_order": "none"}, "notes_on_the_results": {"notes": ["The limits are from vacancies of N, H, Cd, C and O; the vacancy of a whole C₉N₃H₁₆O₄ group; interstitial N, H, Cd, C and O; the antisites N on H, N on Cd, N on C, N on O, H on N, H on Cd, H on C, H on O, Cd on N, Cd on H, Cd on C, Cd on O, C on N, C on H, C on Cd, C on O, O on N, O on H, O on Cd and O on C. Of the sites of H, C and O, only three each were calculated. Net charges are in brackets, with any spin. The elements' usual charges are no guide here, so each is taken with its electrons paired at growing charges of both signs, up to one that is too great for it, and beyond 4 only as far as its ions' full charges lead. Unpaired electrons are tried where one of those states has a level for them. A listed state needn't be the defect's stable one anywhere in the gap, and at a high charge may include carriers that the host traps beside it. A defect that rebuilds its bonds in a way that wasn't calculated may cost less, which would make a limit too hopeful. No group was calculated as an interstitial. The supercell has 130 atoms, and its images lie 10.5 Å apart. There, at one mean-value k-point, away from Γ, VASP relaxed 591 defect structures with PBEsol, and then, with r²SCAN+rVV10, each defect's best at each charge that it held. A relaxation stops, often at its first step in the second functional, once it is predicted to gain under 4 meV more in the first or 8 meV in the second, and that gain is counted. One that runs out of steps may have up to 50 meV left. The size correction (after Kumagai and Oba) uses a static permittivity of 3.1 to 3.9 by axis.", "Aligned by the mean electrostatic potential, HSE06's valence-band top lies 0.74 eV below r²SCAN+rVV10's, and its conduction-band bottom 0.47 eV above r²SCAN+rVV10's, whose gap is 5.07 eV with the supercell's settings. The chemical potentials are bounded by the crystal's competing phases, calculated in our DFT code with r²SCAN+rVV10 at 0 K, and by H₂, N₂ and O₂ at 1000 K and 1 bar, with free energies from CODATA and the NIST-JANAF tables. Any lower form of its own formula is ignored. These energies put the crystal 110 meV per atom above its competing phases of other formulas, so it is taken as level with them, which narrows the chemical potentials' range or fixes them. No growth is in equilibrium with so unstable a crystal. Its own atoms' chemical potentials are on average 0.11 eV higher than those that are used, and one element's may be many times that, which could shift a limit either way. By that average the C₉N₃H₁₆O₄ vacancy, which sets the p-type limit, would cost 3.5 eV more. So that limit doesn't count as a value, by any hybrid's band edges.", "p-type limit, only for information: 4.27 eV, counted from the valence-band top into the gap. With the Fermi level there, the C₉N₃H₁₆O₄ vacancy (+) costs nothing. This is with chemical potentials, counted from the elements at 0 K, of −0.56 eV for N, −0.32 eV for H, −0.19 eV for Cd, 0.00 eV for C and −2.56 eV for O, in equilibrium with elemental C, solid Cd(OH)₂ from the Materials Project, solid NH₃·H₂O, solid CH₄ from the Materials Project and solid H₂O from the Materials Project. By these energies the crystal can't form from H₂, N₂ and O₂ at 1000 K and 1 bar (−0.71 eV for H, −1.03 eV for N and −1.10 eV for O), so the growth that needs the least of those gases is taken, whether or not it is the best. For p-type doping it is usually the worst.", "In that growth, with the Fermi level at the valence-band top, the formation energies, in the order in which the donors would pin it, are −4.27 eV for the C₉N₃H₁₆O₄ vacancy (+), −2.03 eV for interstitial H (+), −2.02 eV for N on C (+), −1.41 eV for H on O (+), −1.33 eV for O on N (+), −2.54 eV for interstitial Cd (2+), −0.32 eV for the H vacancy (+), −0.46 eV for the O vacancy (2+), −0.21 eV for Cd on H (+), 0.32 eV for the O vacancy (+, spin 1/2), 0.45 eV for N on O (+), 0.80 eV for H on C (+), 0.83 eV for interstitial N (+), 2.06 eV for interstitial C (2+), 1.27 eV for the N vacancy (+), 1.59 eV for C on N (+), 3.92 eV for N on H (2+), 2.51 eV for C on H (+), 6.18 eV for O on C (2+), 3.29 eV for N on H (+, spin 1/2), 3.60 eV for O on H (+), 3.63 eV for interstitial C (+, spin 1/2) and 5.88 eV for O on C (+, spin 1/2). Where a defect costs more at a greater charge, by these energies it never takes that charge with the Fermi level in the gap. For a lower form of the N vacancy (+), the C vacancy (2+), a lower form of the O vacancy (2+), interstitial N (3+), interstitial Cd (+), a lower form of interstitial C (2+), interstitial O (2+), a lower form of N on H (2+), N on Cd (+), H on N (2+), H on Cd (+), a lower form of H on C (+), Cd on N (+), Cd on N (3+), Cd on C (2+), Cd on C (4+), Cd on O (2+), Cd on O (4+), a lower form of C on N (+), C on N (3+), a lower form of C on H (+), C on H (3+), C on Cd (2+), C on O (2+), a lower form of O on H (+), O on Cd (2+) and a lower form of O on C (2+) there is only a rough estimate from PBEsol, by which each would pin the Fermi level later. Around the C₉N₃H₁₆O₄ vacancy (+), its 3 nearest H (at first 2.74 to 2.90 Å away) move by up to 0.1 Å outwards and 0.2 Å inwards, and its nearest C (at first 3.22 Å away) moves about 0.1 Å outwards, counted from where the group's middle was.", "n-type limit: not settled, since the atoms didn't settle around the N vacancy (−), one form of N on C (−) and H on Cd (−) and the whole cell rearranged around the Cd vacancy (2−), the C₉N₃H₁₆O₄ vacancy (−), the C₉N₃H₁₆O₄ vacancy (3−) and one form of H on C (−), which might pin first. The structures that did settle put it at 1.56 eV or more, counted from the conduction-band bottom into the gap. With the Fermi level at that value, the H vacancy (−) costs nothing. This is in the same growth.", "In that growth, with the Fermi level at the conduction-band bottom, the formation energies, in the order in which the acceptors would pin it, are −1.56 eV for the H vacancy (−), −1.51 eV for interstitial H (−), −1.48 eV for C on N (−), −1.31 eV for N on O (−), −1.03 eV for N on C (−), −0.83 eV for H on C (−), −1.29 eV for interstitial O (2−), −0.47 eV for O on H (−), −0.58 eV for C on O (2−), −0.53 eV for interstitial C (2−), −0.25 eV for Cd on H (−), 0.10 eV for interstitial C (−, spin 1/2), 0.51 eV for Cd on C (2−), 0.35 eV for H on O (−), 0.83 eV for interstitial Cd (2−), 0.42 eV for interstitial O (−, spin 1/2), 0.97 eV for N on H (2−), 0.66 eV for interstitial N (−), 0.94 eV for interstitial Cd (−, spin 1/2), 2.02 eV for O on C (2−), 1.23 eV for C on O (−, spin 1/2), 2.79 eV for Cd on O (2−), 4.34 eV for C on H (3−, spin 1), 3.52 eV for the O vacancy (2−), 2.01 eV for the O vacancy (−, spin 1/2), 4.10 eV for C on H (2−, spin 1/2), 2.09 eV for Cd on C (−, spin 1/2), 2.31 eV for Cd on O (−, spin 1/2), 3.85 eV for C on H (−) and 3.98 eV for O on C (−, spin 1/2). Where a defect costs more at a greater charge, by these energies it never takes that charge with the Fermi level in the gap. For the N vacancy (3−), the C vacancy (2−), a lower form of the O vacancy (2−), interstitial N (3−), interstitial C (4−), a lower form of N on H (2−), N on H (−), N on Cd (−), N on Cd (3−), H on N (2−), H on C (3−), H on O (3−), Cd on N (−), Cd on N (3−), Cd on H (3−), a lower form of Cd on C (2−), Cd on C (4−), a lower form of Cd on O (2−), Cd on O (4−), a lower form of C on H (−), a lower form of C on H (3−, spin 1), C on Cd (2−), O on N (−), O on N (3−), O on Cd (2−) and a lower form of O on C (2−) there is only a rough estimate from PBEsol, by which each would pin the Fermi level later. Around the H vacancy (−), its nearest N (at first 1.02 Å away) moves about 0.05 Å inwards.", "HSE06 often falls short in a gap this wide. DD-RSH-CAM, a hybrid whose exact exchange follows the crystal's screening in r²SCAN, puts the band edges 9.1 eV apart, by our DFT code and without spin–orbit coupling. In oxides that is often 0.5 eV or more too wide. With its edges in place of HSE06's, the same defects would give a p-type limit of 6.08 eV. That can't be trusted across so large a difference, but the limits from HSE06 are probably too hopeful.", "The N vacancy (3+), the N vacancy (2+), the H vacancy (3+), the H vacancy (2+), the Cd vacancy (2+), the C vacancy (4+), the C vacancy (3+), the O vacancy (4+), the O vacancy (3+), the C₉N₃H₁₆O₄ vacancy (3+), the C₉N₃H₁₆O₄ vacancy (2+), interstitial H (3+), interstitial H (2+), interstitial Cd (4+), interstitial Cd (3+), interstitial C (4+), interstitial C (3+), interstitial O (4+), interstitial O (3+), N on H (4+), N on H (3+), N on Cd (3+), N on C (3+), N on C (2+), N on O (3+), N on O (2+), H on N (4+), H on N (3+), H on Cd (3+), H on C (3+), H on C (2+), H on O (3+), H on O (2+), Cd on N (5+), Cd on H (3+), Cd on H (2+), Cd on C (6+), C on Cd (4+), C on O (4+), O on N (3+), O on N (2+), O on H (3+), O on H (2+), O on Cd (4+), O on C (4+) and O on C (3+) are left out, since each doesn't hold that charge here, and takes electrons from the valence band or from distant atoms. The H vacancy (3−), the H vacancy (2−), the Cd vacancy (4−), the C vacancy (4−), the O vacancy (4−), the O vacancy (3−), interstitial H (3−), interstitial H (2−), interstitial Cd (4−), interstitial O (4−), N on H (4−), N on H (3−), N on Cd (5−), N on C (3−), N on C (2−), N on O (3−), N on O (2−), H on N (4−), H on N (3−), H on Cd (3−), C on N (3−), C on N (2−), C on H (5−), C on Cd (4−), C on O (4−), O on H (3−), O on H (2−), O on Cd (4−), O on C (4−) and O on C (3−) are left out, since each doesn't hold that charge here, and gives electrons to the conduction band or to distant atoms. Whether a defect holds a charge was tested only in PBEsol or r²SCAN, so a state that is left out might be held with the Fermi level between r²SCAN's band edge and HSE06's. One of the runs for each of the C vacancy (4+), interstitial N (3+), interstitial Cd (4+), interstitial C (2+), H on N (4+), H on C (3+), Cd on C (2+), Cd on C (4+), Cd on O (4+), C on H (3+), C on O (2+), O on C (2+), the N vacancy (3−), interstitial O (4−), N on Cd (3−), N on Cd (5−), Cd on N (3−), C on N (3−) and O on Cd (4−) gave no usable energy, so a cheaper form may have been missed. A hole or an electron in a wide orbital that is made of a band's own states is taken to move with that band's edge from r²SCAN to HSE06. The formation energies above include that change, which is 0.95 eV for the O vacancy (2−)."]}, "run_times": {"this_property": ["Our DFT code, r²SCAN single point, 2 runs (65 atoms): 12 s (15 k-points) and 27 s (80 k-points) on 16 vCPUs (AMD EPYC).", "Our DFT code, r²SCAN single point with band energies, 3 runs (65 atoms, 15 k-points): from 21 s (bands at 25 k-points) to 44 s (bands at 44 k-points) on 16 vCPUs (AMD EPYC), summing to 95 s.", "Our DFT code, HSE06 single point with band energies (65 atoms, 15 k-points, bands at 5 k-points): 6.6 min on 16 vCPUs (AMD EPYC).", "Our DFT code, r²SCAN single point with band energies (65 atoms, 36 k-points, bands at 4 k-points): 17 s on 16 vCPUs (AMD EPYC).", "Our DFT code, r²SCAN DFPT Γ-point phonons, permittivity and Born charges with their ground state (65 atoms, 15 k-points, further k-points of its own for the field's response): 3.5 min on 16 vCPUs (AMD EPYC).", "pydefect, finite-size charge corrections, 624 runs: 1 to 4 s each on 4 vCPUs, summing to 23 min.", "Our DFT code, r²SCAN DFPT permittivity and Born charges with their ground state (65 atoms, 15 k-points, further k-points of its own for the field's response): 32 s on 16 vCPUs (Intel Xeon).", "Our DFT code, RPA@r²SCAN dielectric matrix at one q-point with its ground state (65 atoms, 3 k-points, 2,495 empty bands, 100 eV screening cutoff): 9.3 min on 16 vCPUs (Intel Xeon).", "Our DFT code, DD-RSH-CAM single point (65 atoms, 15 k-points): 4.5 min on 16 vCPUs (Intel Xeon).", "Our DFT code, DD-RSH-CAM's screened stand-in single point with band energies (65 atoms, 15 k-points, bands at 6 k-points): 9.7 min on 16 vCPUs (Intel Xeon).", "Its runs, timed or not, include those on the perfect crystal, and any on an element, but not those behind its hull of competing phases."]}}